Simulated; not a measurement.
{"material": "amorphous SiO₂/largely crystalline HfO₂ with an oxide layer of 50% Be and 50% Tm", "family": "dipole layers between amorphous silica and largely crystalline hafnia", "design": {"dopant": "Be", "codopant": "Tm", "share": 50}, "added_cations_1e14_per_cm2": {"Be": 3.63, "Tm": 3.63}, "method": "Learned potentials made this structure. NEP89 quenched the two films, and PET-MAD relaxed them, and then, with every mass set to 25 u, melted the middle of the stack at 5000 K, held it at 3200 K for 4.5 ps, cooled it to 1400 K in 9 ps and then to 100 K, and relaxed it. r²SCAN in our DFT code at 500 eV (PAW, Γ point, dipole correction) then relaxed it for up to 12 steps, towards 0.12 eV/Å. Atoms tagged 0 stayed where the potentials put them, and those tagged 2 moved as one body. The undoped stacks' and crystalline oxides' values were calculated beforehand in our DFT code, with the same PAW files. A threshold shift is the vacuum step of a blank, which is the same stack with a layer of HfO₂, less this stack's. The learned potential is poor for open 4f shells, so it melted Lu in place of Tm, and only the DFT relaxation tells the two apart. There Tm is trivalent, with its 4f electrons held in the core, so their levels are left out of the gap.", "check_against_measurements": "This method missed its check: for six elements, differences between mean shifts were 0.32 V off, where 0.25 was allowed and predicting no change gives 0.44. That supports a large change's direction, and not its size. The other quantities are unchecked. No measured shift was compared for Be. No measured shift was compared for Tm.", "limits": "There is no silicon channel, gate metal or fixed charge, and the layer was put at the interface by hand. The potentials have no explicit long-range electrostatics. PET-MAD's energies favour large dipoles more than r²SCAN's do, so it probably exaggerates differences between layers. The slab's free faces can set its gap. The melt's height is fixed by an assumed volume for each oxide, which the added thickness mostly repeats.", "note": "This is one small glass. Its step scatters from glass to glass by 0.6 to 1.2 V, depending on the layer, so only the mean of many is a prediction. A state's shares are as our DFT code divides it among the atoms, and another division would give other shares.", "caution": "Some of these results are doubtful; see the notes after them.", "zero_of_the_shifts": "The blank only adds HfO₂ to HfO₂, which should shift nothing, yet its vacuum step lies 0.26 ± 0.05 V from that of the stack with no layer, for an unknown cause. So the zero of these shifts is unsure by about that much, and those from the blank were mostly more negative than the measured ones. This layer's mean shift is negative from the blank and positive from the stack with no layer, so the calculation doesn't show which way it moves a threshold.", "threshold_shift_of_all_cells_V": {"mean": -0.06, "standard_error": 0.083, "cells": 127, "mean_from_the_stack_with_no_layer": 0.203}, "r2SCAN": {"vacuum_step_hafnia_less_silica_eV": -1.015, "slab_gap_eV": 4.507, "highest_filled_state_shares": {"Si": 0.0, "O": 0.95, "Hf": 0.05, "Tm": 0.0, "Be": 0.0}, "lowest_empty_state_shares": {"Si": 0.0, "O": 0.4, "Hf": 0.6, "Tm": 0.0, "Be": 0.0}, "threshold_shift_V": -0.851, "largest_force_left_eV_per_angstrom": 0.058, "dopants": {"Be": {"effective_coordination_number": 3.16, "oxygen_bond_angstrom": 1.57, "share_of_its_oxygens_on_Si": 0.73, "share_of_its_oxygens_on_Hf": 0.36}, "Tm": {"effective_coordination_number": 4.89, "oxygen_bond_angstrom": 2.222, "share_of_its_oxygens_on_Si": 0.83, "share_of_its_oxygens_on_Hf": 0.28}}, "Si_O_Si_bridges": 38, "oxygens_on_one_Si": 21, "O_O_bonds": 0}, "structure_from_the_learned_potentials": {"cell_angstrom": [10.5, 10.5, 28.0], "elements": "Si O O O O Si O Si O O O O O O O O Si O O O O Si Si O Si Si Si Si O O O O O O O O O Si O O O Si Si O O O Si O Si Si Si Si O O Si O O O O O O O Si Si O O Si Si O Si O O O O O O O Hf O O O O O O Hf Hf Hf Hf Hf Hf Hf O O Hf Hf Hf Hf Hf Hf Hf Hf Hf Hf O O O O O Hf O O O Hf O O Hf O O O O O O O O O O O O O Hf O O Hf O O O O O Hf O O O O O Tm O O O O O Tm O Be O Tm O O Be Tm O Be Be", "tags": "000001100110010111111111100010001000000110111110011101001001010011111110221112121112121112222121111112212212211121221112221222122211222211122112111111111111111111", "positions_angstrom": [[9.438, 1.567, 7.223], [3.667, 6.087, 7.382], [10.252, 8.343, 5.602], [7.912, 2.169, 7.376], [0.241, 3.894, 8.504], [1.981, 7.014, 13.944], [7.494, 3.508, 17.355], [0.986, 3.529, 7.13], [6.335, 0.138, 7.137], [5.619, 7.823, 11.629], [4.824, 0.797, 11.586], [3.45, 8.221, 8.905], [4.907, 9.695, 5.245], [1.329, 2.271, 10.426], [9.073, 8.654, 8.102], [0.038, 5.987, 16.883], [2.56, 2.54, 13.685], [6.315, 2.981, 11.205], [0.363, 8.885, 17.227], [2.36, 0.962, 13.102], [2.104, 8.356, 14.783], [6.398, 6.96, 10.575], [6.795, 6.024, 15.19], [2.308, 4.913, 10.274], [9.822, 4.787, 9.549], [6.342, 1.71, 7.492], [2.511, 9.424, 8.315], [1.383, 8.343, 5.806], [7.549, 1.958, 14.267], [2.467, 2.821, 7.253], [5.47, 8.047, 7.186], [5.261, 2.635, 6.676], [5.326, 6.756, 15.499], [9.355, 0.16, 6.442], [1.267, 4.969, 6.456], [10.402, 2.577, 6.367], [9.43, 6.233, 8.842], [3.481, 10.419, 5.657], [10.253, 1.352, 8.617], [1.804, 10.314, 9.443], [5.46, 6.528, 9.312], [2.72, 5.62, 6.136], [2.391, 3.428, 10.852], [8.506, 3.864, 9.919], [5.806, 1.673, 9.064], [7.084, 5.601, 11.248], [8.662, 9.306, 14.223], [7.583, 8.795, 5.857], [6.082, 9.27, 6.322], [5.194, 2.033, 10.526], [4.038, 0.793, 13.035], [9.155, 7.709, 9.378], [2.229, 6.995, 5.372], [10.244, 0.201, 11.05], [9.071, 9.065, 6.513], [2.196, 9.582, 5.087], [9.027, 8.772, 12.705], [1.453, 8.596, 7.412], [3.56, 4.339, 5.469], [7.721, 7.794, 10.119], [3.37, 10.364, 7.297], [10.296, 8.1, 10.489], [4.518, 7.212, 8.194], [3.714, 2.834, 6.156], [8.293, 3.85, 12.629], [3.839, 2.859, 10.398], [8.15, 3.632, 14.289], [7.524, 4.011, 11.208], [10.298, 5.346, 11.014], [0.627, 0.9, 9.92], [2.192, 3.574, 12.497], [3.457, 1.497, 5.226], [0.418, 9.871, 20.887], [3.923, 2.097, 21.095], [2.814, 0.569, 16.079], [7.502, 6.302, 16.674], [1.944, 5.659, 14.822], [7.421, 0.625, 22.475], [0.638, 6.923, 12.99], [7.417, 9.87, 20.888], [3.982, 3.176, 17.299], [4.437, 9.158, 16.901], [2.147, 3.403, 19.238], [5.669, 7.031, 22.906], [7.4, 4.911, 18.768], [3.921, 0.623, 22.474], [9.239, 2.247, 17.675], [7.524, 10.16, 18.791], [3.859, 9.876, 18.785], [2.17, 8.462, 21.371], [9.17, 3.215, 21.391], [9.168, 4.589, 22.86], [2.171, 1.775, 22.911], [9.271, 7.59, 17.291], [5.67, 8.461, 21.371], [0.509, 10.096, 18.804], [2.17, 2.136, 17.233], [0.426, 4.609, 15.463], [5.759, 7.666, 17.366], [3.834, 4.621, 18.817], [5.876, 2.184, 17.444], [7.419, 5.881, 22.485], [3.919, 5.882, 22.485], [5.58, 0.701, 18.751], [9.169, 7.03, 22.906], [5.668, 9.836, 22.838], [7.443, 8.742, 17.353], [2.168, 4.589, 22.86], [5.671, 3.213, 21.392], [9.272, 5.08, 14.417], [5.529, 5.932, 18.451], [2.306, 5.857, 18.591], [0.419, 5.881, 22.484], [5.591, 8.635, 19.234], [3.918, 4.621, 20.906], [0.42, 0.625, 22.474], [0.349, 1.015, 17.124], [5.723, 3.485, 19.266], [7.18, 6.854, 13.857], [0.419, 4.623, 20.904], [5.669, 4.59, 22.859], [7.42, 4.623, 20.905], [7.14, 9.816, 14.426], [0.42, 2.1, 21.095], [9.172, 9.834, 22.839], [2.168, 7.031, 22.904], [9.419, 2.87, 15.261], [3.92, 7.345, 21.089], [0.419, 7.344, 21.087], [9.17, 8.46, 21.371], [9.068, 6.092, 18.86], [9.22, 3.544, 19.245], [2.172, 3.214, 21.391], [9.171, 1.773, 22.913], [7.419, 7.344, 21.088], [7.422, 2.099, 21.096], [2.194, 8.806, 19.282], [5.467, 1.012, 15.841], [0.499, 5.024, 18.764], [5.673, 1.774, 22.913], [2.171, 9.836, 22.839], [2.361, 0.773, 18.728], [9.268, 0.804, 19.128], [3.915, 9.87, 20.886], [1.026, 9.941, 15.485], [7.679, 1.025, 17.235], [9.655, 0.144, 14.497], [1.785, 2.911, 15.063], [6.827, 4.421, 14.882], [3.155, 7.035, 12.789], [1.593, 6.646, 11.096], [0.534, 3.558, 17.283], [8.983, 1.483, 14.656], [4.198, 2.298, 13.728], [9.059, 6.44, 12.731], [4.429, 10.035, 13.978], [9.213, 8.766, 19.179], [9.858, 9.32, 11.485], [5.06, 7.983, 13.569], [9.254, 8.204, 15.26], [6.644, 0.753, 14.84], [4.256, 10.454, 15.731]]}, "structure_after_r2SCAN": {"cell_angstrom": [10.5, 10.5, 28.0], "elements": "Si O O O O Si O Si O O O O O O O O Si O O O O Si Si O Si Si Si Si O O O O O O O O O Si O O O Si Si O O O Si O Si Si Si Si O O Si O O O O O O O Si Si O O Si Si O Si O O O O O O O Hf O O O O O O Hf Hf Hf Hf Hf Hf Hf O O Hf Hf Hf Hf Hf Hf Hf Hf Hf Hf O O O O O Hf O O O Hf O O Hf O O O O O O O O O O O O O Hf O O Hf O O O O O Hf O O O O O Tm O O O O O Tm O Be O Tm O O Be Tm O Be Be", "tags": "000001100110010111111111100010001000000110111110011101001001010011111110221112121112121112222121111112212212211121221112221222122211222211122112111111111111111111", "positions_angstrom": [[9.438, 1.567, 7.223], [3.667, 6.087, 7.382], [10.252, 8.343, 5.602], [7.912, 2.169, 7.376], [0.241, 3.894, 8.504], [2.322, 7.029, 13.695], [8.137, 3.615, 17.157], [0.986, 3.529, 7.13], [6.335, 0.138, 7.137], [5.748, 7.911, 11.632], [5.002, 0.72, 11.47], [3.45, 8.221, 8.905], [4.907, 9.695, 5.245], [1.457, 2.287, 10.331], [9.073, 8.654, 8.102], [0.58, 6.062, 16.641], [2.921, 2.552, 13.581], [6.485, 2.906, 11.248], [0.941, 8.994, 16.908], [2.7, 0.9, 13.196], [2.721, 8.363, 14.499], [6.447, 6.971, 10.588], [7.157, 5.995, 15.1], [2.434, 4.882, 10.154], [9.872, 4.812, 9.542], [6.342, 1.71, 7.492], [2.511, 9.424, 8.315], [1.383, 8.343, 5.806], [8.077, 1.99, 14.101], [2.467, 2.821, 7.253], [5.47, 8.047, 7.186], [5.261, 2.635, 6.676], [5.693, 6.68, 15.49], [9.355, 0.16, 6.442], [1.267, 4.969, 6.456], [10.402, 2.577, 6.367], [9.43, 6.233, 8.842], [3.481, 10.419, 5.657], [10.253, 1.352, 8.617], [1.834, 10.32, 9.438], [5.47, 6.582, 9.329], [2.72, 5.62, 6.136], [2.532, 3.417, 10.767], [8.565, 3.902, 9.902], [5.891, 1.685, 9.052], [7.005, 5.554, 11.203], [9.116, 9.352, 14.135], [7.583, 8.795, 5.857], [6.082, 9.27, 6.322], [5.347, 2.027, 10.518], [4.392, 0.774, 12.976], [9.208, 7.712, 9.368], [2.229, 6.995, 5.372], [10.352, 0.274, 11.061], [9.071, 9.065, 6.513], [2.196, 9.582, 5.087], [9.284, 8.808, 12.603], [1.453, 8.596, 7.412], [3.56, 4.339, 5.469], [7.817, 7.758, 10.176], [3.37, 10.364, 7.297], [10.414, 8.145, 10.38], [4.518, 7.212, 8.194], [3.714, 2.834, 6.156], [8.517, 3.976, 12.537], [3.995, 2.857, 10.391], [8.582, 3.665, 14.18], [7.606, 4.037, 11.201], [10.458, 5.399, 10.95], [0.686, 0.942, 9.885], [2.357, 3.505, 12.416], [3.457, 1.497, 5.226], [1.048, 10.02, 20.636], [4.552, 2.246, 20.845], [3.454, 0.638, 16.056], [7.976, 6.352, 16.514], [2.363, 5.672, 14.557], [8.051, 0.774, 22.225], [0.929, 7.05, 12.846], [8.047, 10.02, 20.638], [4.584, 3.328, 17.078], [5.071, 9.251, 16.679], [2.767, 3.546, 18.996], [6.299, 7.181, 22.656], [8.022, 5.043, 18.541], [4.55, 0.772, 22.224], [9.844, 2.336, 17.47], [8.108, 10.282, 18.542], [4.439, 10.053, 18.53], [2.799, 8.611, 21.121], [9.8, 3.364, 21.141], [9.798, 4.738, 22.61], [2.801, 1.924, 22.66], [9.869, 7.698, 17.059], [6.3, 8.611, 21.121], [1.104, 10.18, 18.536], [2.762, 2.292, 17.132], [0.875, 4.641, 15.272], [6.349, 7.77, 17.213], [4.454, 4.793, 18.573], [6.479, 2.348, 17.219], [8.049, 6.03, 22.235], [4.549, 6.031, 22.235], [6.177, 0.85, 18.507], [9.799, 7.18, 22.656], [6.298, 9.985, 22.588], [8.049, 8.817, 17.161], [2.797, 4.738, 22.61], [6.301, 3.362, 21.142], [9.665, 5.093, 14.296], [6.128, 6.082, 18.362], [2.898, 5.984, 18.324], [1.049, 6.03, 22.234], [6.203, 8.804, 19.007], [4.548, 4.77, 20.656], [1.05, 0.774, 22.224], [0.977, 1.113, 16.911], [6.342, 3.614, 19.016], [7.441, 6.814, 13.744], [1.048, 4.772, 20.654], [6.299, 4.739, 22.609], [8.05, 4.772, 20.655], [7.641, 9.897, 14.434], [1.05, 2.249, 20.845], [9.802, 9.983, 22.589], [2.798, 7.18, 22.654], [9.942, 2.886, 15.084], [4.55, 7.494, 20.839], [1.048, 7.494, 20.837], [9.8, 8.609, 21.121], [9.676, 6.232, 18.649], [9.838, 3.678, 19.022], [2.801, 3.363, 21.141], [9.8, 1.923, 22.663], [8.049, 7.493, 20.838], [8.052, 2.248, 20.846], [2.813, 8.93, 19.007], [5.996, 1.17, 15.653], [1.091, 5.156, 18.539], [6.302, 1.923, 22.663], [2.801, 9.985, 22.589], [2.932, 0.928, 18.616], [9.859, 0.914, 18.899], [4.545, 10.019, 20.636], [1.726, 10.11, 15.204], [8.266, 1.129, 16.987], [10.179, 0.141, 14.378], [2.277, 2.952, 14.994], [7.233, 4.38, 14.847], [3.41, 6.958, 12.477], [1.804, 6.691, 10.885], [1.092, 3.66, 17.104], [9.512, 1.503, 14.477], [4.549, 2.339, 13.503], [9.336, 6.522, 12.671], [4.888, 10.078, 13.924], [9.856, 8.892, 18.931], [10.025, 9.354, 11.379], [5.193, 7.913, 13.58], [9.678, 8.127, 15.033], [7.185, 0.831, 14.731], [4.868, 10.543, 15.608]]}, "notes_on_the_results": {"known_limit": "Where our DFT code holds a lanthanide's 4f shell in the core, it uses pslibrary's PAW files with an added f projector. That projector was set by agreement with VASP, so a repeat in VASP isn't wholly independent. "}, "run_times": ["melt and quench of 2 cells with the learned potential PET-MAD, 64 runs (162 atoms): 2,083 to 5,245 s each on 4 vCPUs (AMD EPYC, Intel Xeon).", "r²SCAN relaxation in our DFT code, 128 runs (162 atoms): 116 to 1,040 s each on 16 vCPUs (AMD EPYC, Intel Xeon).", "HSE06 single point in our DFT code, 4 runs (162 atoms): 441 to 1,067 s each on 16 vCPUs (AMD EPYC, Intel Xeon)."]}